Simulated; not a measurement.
{"formula": "Cu5O4(PO4)2", "space_group": "P2_1/c", "property": "electric field gradients and quadrupole couplings", "method": {"name": "r²SCAN", "program": "dft", "known_error": "In our tests on 74 crystals, none a known magnet or with a U, 83 quadrupole couplings lay typically 10% from the measured ones, but small ones can be far off, and in four salts with nearly degenerate d orbitals Fe's Mössbauer splittings were mostly 1.6 to 3 times too large."}, "notes": ["The gradients are for atoms at rest. Vzz is the tensor's principal value of largest size. A coupling is the size of eQVzz/h, for the isotope's tabulated quadrupole moment Q (Stone, IAEA, INDC(NDS)-0833, 2021). A site's number counts its element's sites in the structure's order.", "The gradients are those of the magnetic state, whose order, uneven filling of the orbitals or slight distortion can give a site a gradient or an asymmetry that the structure's symmetry forbids. Where it makes a site's atoms differ, the largest is given. An NQR line leaves out the hyperfine field of that order, which would split it.", "The remaining notes are on the crystal's structure and ground state.", "Without a U, r²SCAN can turn an insulating oxide or halide with moments into a metal.", "r²SCAN can give a metal moments that are too large, or that the real one lacks, and can choose the wrong order."], "caution": "Some of these results are doubtful; see the notes after them.", "structure": {"cell": {"a": 4.548, "b": 10.19, "c": 8.76, "beta": 92.48}, "sites": [["Cu", "2a", 0, 0, 0], ["Cu", "4e", 0.0308, 0.2367, 0.3665], ["Cu", "4e", 0.0492, 0.5693, 0.864], ["P", "4e", 0.4858, 0.6937, 0.3885], ["O", "4e", 0.135, 0.0868, 0.8299], ["O", "4e", 0.1427, 0.578, 0.0729], ["O", "4e", 0.262, 0.7161, 0.7921], ["O", "4e", 0.3022, 0.6184, 0.5026], ["O", "4e", 0.3295, 0.2051, 0.518], ["O", "4e", 0.3258, 0.1133, 0.2118]], "relaxed_in": "r²SCAN", "starting_structure": "a calculated one from the Materials Project"}, "values": {"sites": {"Cu1": {"Vzz_1e21_V_per_m2": -16.2, "asymmetry": 0.36, "Vzz_axis": "at 85° to its shortest bond (to O)", "isotope": "63Cu", "quadrupole_coupling_size_MHz": 86.2, "highest_NQR_line_MHz": 44.0}, "Cu2": {"Vzz_1e21_V_per_m2": -17.4, "asymmetry": 0.37, "Vzz_axis": "at 83° to its shortest bond (to O)", "isotope": "63Cu", "quadrupole_coupling_size_MHz": 92.3, "highest_NQR_line_MHz": 47.2}, "Cu3": {"Vzz_1e21_V_per_m2": -16.3, "asymmetry": 0.25, "Vzz_axis": "at 87° to its shortest bond (to O)", "isotope": "63Cu", "quadrupole_coupling_size_MHz": 87.0, "highest_NQR_line_MHz": 43.9}, "P": {"Vzz_1e21_V_per_m2": -3.73, "asymmetry": 0.88}, "O1": {"Vzz_1e21_V_per_m2": -9.81, "asymmetry": 0.37, "isotope": "17O", "quadrupole_coupling_size_MHz": 6.07, "highest_NQR_line_MHz": 1.78}, "O2": {"Vzz_1e21_V_per_m2": -8.9, "asymmetry": 0.31, "isotope": "17O", "quadrupole_coupling_size_MHz": 5.51, "highest_NQR_line_MHz": 1.62}, "O3": {"Vzz_1e21_V_per_m2": -11.4, "asymmetry": 0.6, "isotope": "17O", "quadrupole_coupling_size_MHz": 7.07, "highest_NQR_line_MHz": 2.0}, "O4": {"Vzz_1e21_V_per_m2": 11.7, "asymmetry": 0.41, "isotope": "17O", "quadrupole_coupling_size_MHz": 7.24, "highest_NQR_line_MHz": 2.1}, "O5": {"Vzz_1e21_V_per_m2": 9.95, "asymmetry": 0.73, "isotope": "17O", "quadrupole_coupling_size_MHz": 6.16, "highest_NQR_line_MHz": 1.7}, "O6": {"Vzz_1e21_V_per_m2": 7.5, "asymmetry": 0.28, "isotope": "17O", "quadrupole_coupling_size_MHz": 4.64, "highest_NQR_line_MHz": 1.37}}}, "ground_state": {"method": "r²SCAN", "program": "dft", "energy_above_hull_meV_per_atom": 111, "magnetic_order": "ferromagnetic", "kind_of_order_is_decided_in_this_method": false}, "notes_on_the_results": {"notes": ["By Löwdin's projections, Cu1's d orbitals hold 9.13 electrons, and dxy + dx²−y² − (dxz + dyz)/2 − dz² is −0.70, with z along the axis of Vzz; Cu2's d orbitals hold 9.19 electrons, and dxy + dx²−y² − (dxz + dyz)/2 − dz² is −0.63, with z along the axis of Vzz; Cu3's d orbitals hold 9.15 electrons, and dxy + dx²−y² − (dxz + dyz)/2 − dz² is −0.68, with z along the axis of Vzz. These counts move charge from anions to cations, so they compare only between sites with like neighbours, and to about 0.03 electron. A positive imbalance makes Vzz more positive, but uneven p orbitals, which aren't counted, often outweigh it.", "At P, O1, O2, O3, O4, O5 and O6, a coarser mesh of k-points may change the gradient by up to a quarter, or by 0.04 × 10²¹ V/m² where it is small.", "Where the asymmetry is near 1, Vzz's sign and axis say little.", "The remaining notes are on the crystal's structure and ground state.", "Another structure of this formula, one from the Materials Project in space group P-1, lies 19 meV per atom below the crystal.", "The magnetic order is undecided, since the lowest states are too close to rank with confidence."]}, "run_times": {"this_property": ["r²SCAN single point with electric field gradients, 2 runs (38 atoms, spin-polarised): 56 s (126 k-points) and 2.0 min (240 k-points) on 16 vCPUs (AMD EPYC).", "r²SCAN single point (38 atoms, 216 k-points, spin-polarised): 3.0 min on 16 vCPUs (AMD EPYC).", "Together these used 95 vCPU-minutes."]}}